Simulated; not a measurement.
{"formula": "NdB6", "space_group": "Pm-3m", "property": "the elastic constants, and the bulk, shear and Young's moduli", "method": {"name": "small strains, starting from the crystal as relaxed in LAK", "program": "VASP 6.6.1", "run_in": "LAK", "as_run": ["VASP strained the relaxed crystal, in LAK."], "in_general": "The cell is strained slightly along each independent direction, its atoms are relaxed, and the elastic constants are read from the stresses, in the ground state's own method and magnetic order. The moduli are Hill's means for a dense polycrystal at 0 K. They say how a perfect crystal gives at first, and nothing of when it yields or breaks. Our DFT code, VASP or ABINIT gives the forces and stresses, and our own scripts fit the constants to them. Outside our DFT code they also relax the atoms, and they correct VASP's stress for its cutoff.", "caveats": ["Our PAW files hold the 4f electrons of Nd in the core, as those of a trivalent ion, so its 4f moments and levels are left out unless a method treats that shell by name."]}, "notes": ["VASP strained the relaxed crystal, in LAK."], "values": {"bulk_modulus_in_GPa": 180, "shear_modulus_in_GPa": 117, "Young's_modulus_in_GPa": 289}, "structure": {"cell": {"a": 4.144}, "sites": [["Nd", "1a", 0, 0, 0], ["B", "6f", 0.2001, 0.5, 0.5]], "relaxed_in": "LAK", "starting_structure": "a measured one from the Crystallography Open Database"}, "notes_on_the_results": {"notes": ["Elastic constants in GPa (atoms relaxed under strains of about 2%): C₁₁ = 482, C₁₂ = 28.9, C₄₄ = 73.2.", "A polycrystal, by Hill's mean: bulk modulus 180 GPa, shear modulus 117 GPa, Young's modulus 289 GPa, Poisson's ratio 0.23."]}, "run_times": {"this_calculation": ["The learned potential PET-OMat, finite-difference Hessian to precondition DFT's relaxation, 2 runs (7 atoms): 10 to 11 s each on 4 vCPUs (AMD EPYC).", "VASP, LAK relaxation in a fixed cell for the elastic constants, 2 runs (7 atoms, 16×16×16 k-mesh, 3 steps): 6.5 min each on 16 vCPUs (AMD EPYC).", "Together these used 3.5 vCPU-hours."]}}